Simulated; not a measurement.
{"material": "amorphous Sb₂₅Ge₁₁Se₆₄", "nominal_atomic_percent": {"Ge": 11.0, "Sb": 25.0, "Se": 64.0}, "how_its_cells_were_made": "A learned potential (a NEP) cooled 6 melts of about 100 atoms (starting temperature 1200 K) at 0.7 K/ps, under 0.3 GPa, and another, PET-MAD, annealed them. VASP, in r²SCAN+rVV10 without spin, then relaxed each glass's atoms and volume at 0 K. The melts were cooled under a load, which was chosen to bring six trial glasses near their measured densities. So fast a quench leaves more disorder than a real glass has, and the composition may really crystallise or unmix.", "cell": "Number 5 of 6. One cell's values scatter about the glass's.", "atoms_in_the_cell": {"Ge": 11, "Sb": 24, "Se": 62}, "structure": {"method": "A learned potential's quench, last relaxed in r²SCAN+rVV10 by our DFT code.", "cubic_cell_side_angstrom": 14.402, "positions_angstrom": {"Ge": [[7.05, 13.82, 5.26], [3.17, 8.3, 11.48], [8.11, 3.98, 2.79], [0.99, 11.37, 10.96], [0.19, 11.5, 3.32], [6.46, 6.51, 4.58], [12.21, 14.39, 6.92], [3.11, 5.66, 5.74], [4.59, 4.31, 2.59], [12.74, 10.01, 1.31], [2.09, 9.1, 5.27]], "Sb": [[11.17, 5.06, 2.03], [13.66, 8.0, 12.48], [4.17, 0.33, 0.28], [0.5, 8.22, 8.39], [1.69, 2.25, 2.16], [9.41, 11.84, 0.01], [10.49, 3.41, 10.71], [4.63, 4.59, 12.26], [7.76, 6.0, 9.81], [6.48, 0.47, 9.21], [10.0, 9.3, 9.76], [12.4, 14.18, 11.3], [13.65, 2.66, 13.66], [9.31, 7.31, 6.51], [4.71, 11.7, 11.06], [14.19, 3.52, 6.16], [12.69, 7.75, 4.45], [2.72, 1.12, 10.87], [9.83, 1.51, 14.01], [5.83, 11.49, 1.65], [9.72, 11.75, 4.77], [3.31, 12.55, 5.22], [10.03, 7.0, 12.96], [10.47, 2.99, 6.7]], "Se": [[1.6, 6.93, 10.33], [11.28, 8.47, 2.36], [6.15, 12.28, 8.98], [11.28, 5.58, 4.62], [0.47, 4.99, 13.25], [5.37, 6.55, 2.5], [2.02, 10.03, 12.68], [0.67, 9.76, 1.75], [9.34, 1.22, 11.47], [0.07, 12.94, 12.44], [12.02, 9.95, 13.45], [5.07, 13.92, 3.86], [7.5, 11.7, 6.16], [11.87, 14.33, 13.93], [5.04, 6.91, 6.44], [2.64, 12.31, 9.58], [2.75, 9.11, 7.54], [2.4, 3.71, 11.28], [8.09, 9.11, 8.01], [4.12, 1.36, 8.68], [1.82, 4.92, 7.55], [8.4, 8.56, 11.65], [8.34, 12.19, 12.07], [9.95, 11.83, 10.39], [12.4, 1.48, 5.13], [0.12, 10.47, 5.48], [14.34, 14.05, 7.92], [8.37, 9.56, 0.84], [13.74, 10.21, 9.7], [8.54, 3.63, 8.74], [13.68, 6.57, 0.25], [4.94, 9.19, 10.23], [11.63, 12.13, 6.57], [6.29, 2.76, 1.9], [13.36, 2.14, 10.93], [13.69, 2.98, 2.11], [6.95, 1.25, 6.73], [3.76, 10.24, 4.05], [12.38, 4.36, 7.87], [11.21, 3.74, 13.62], [10.54, 0.92, 8.31], [3.8, 3.62, 4.74], [12.49, 12.13, 2.41], [10.12, 2.75, 2.78], [8.7, 5.88, 1.53], [11.33, 8.91, 6.34], [5.26, 5.36, 9.86], [8.51, 4.94, 12.12], [1.64, 0.82, 14.34], [3.77, 6.87, 13.27], [4.93, 0.64, 12.19], [11.81, 6.63, 11.13], [3.63, 12.25, 0.52], [2.86, 4.33, 1.02], [1.47, 13.45, 3.58], [7.31, 13.32, 0.48], [6.23, 9.64, 14.28], [8.05, 8.24, 4.46], [7.57, 4.46, 5.06], [9.01, 14.12, 3.93], [1.83, 6.99, 4.2], [1.05, 1.75, 7.61]]}}, "density": {"method": "The volume that VASP's r²SCAN+rVV10 gave after the learned potential's quench.", "known_error": "It was about 4% under the measured density in 32 chalcogenide glasses and films.", "g_per_cm3": 4.79}, "thermal_conductivity": {"method": "Calculated by the harmonic theory of Allen and Feldman, in r²SCAN+rVV10 without spin, by our plane-wave PAW DFT code. That relaxed the cell's atoms again at its volume, to 0.003 eV/Å, and found its force constants by perturbation theory, at 300 eV and Γ. They were interpolated to 4×4×4 wavevectors, with the long-ranged forces of the Born charges. A mode's diffusivity sums its couplings to the others by the heat flux, and we gave that sum's delta function a Gaussian's standard deviation of 0.36 meV, which is four spacings of the lower half of the modes. The modes have Bose–Einstein statistics, and the structure is frozen at every temperature. Anharmonicity, the long free paths of sound waves, any electrons' heat and a film's interfaces are left out.", "known_error": "It usually reads low, and it failed its check on changes. For about 35 chalcogenide glasses and films at room temperature, it gave a median of about 0.75 of the measured value, and 0.6 to 1.15 for eight in ten. Most bulk selenides read about 0.7, as did Ge₂Sb₂Te₅, the best-measured film, while one laboratory's films and two Te-rich glasses mostly read high. It followed the changes among bulk Ge–Ga–Se glasses, but among like tellurides it did worse than assuming none. Other temperatures are unchecked, and many such glasses soften or crystallise below 600 K.", "cautions": ["Some of these results are doubtful; see the notes after them."], "at_300_k_w_per_m_k": 0.152, "along_x_y_and_z_at_300_k_w_per_m_k": [0.169, 0.147, 0.14], "by_temperature_w_per_m_k": {"100 K": 0.138, "150 K": 0.146, "200 K": 0.149, "250 K": 0.151, "300 K": 0.152, "400 K": 0.153, "500 K": 0.153, "600 K": 0.154}, "notes_on_the_results": {"cautions": ["In this cell, some interpolated modes away from Γ are imaginary, and are left out."]}}, "dielectric_response": {"method": "Perturbation theory in r²SCAN+rVV10 by our DFT code, on one shifted k-point, with the ions' part from the harmonic modes at Γ. One soft mode can dominate that part in a cell.", "known_error": "These weren't checked against measurements, and defect levels in a quenched cell's gap can inflate them. In 99 chalcogenide cells the electronic constant was a median 6% above that of a method in VASP, and the static one 9%.", "electronic_dielectric_constant": 8.16, "static_dielectric_constant": 23.1, "mean_born_charges_e": {"Ge": 2.61, "Sb": 2.75, "Se": -1.53}}, "run_times": ["r²SCAN+rVV10 relaxation, perturbation theory with a field and Allen–Feldman sums in our DFT code (97 atoms): 1,135 s on 16 vCPUs (AMD EPYC)."]}